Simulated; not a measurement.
{"formula": "CaAc2CoO6", "space_group": "P2_1/c", "property": "effective masses", "method": {"name": "r²SCAN+U without spin–orbit coupling or phonons, as the bare bands' conductivity masses, averaged over each edge's carriers at 300 K", "program": "The DFT code and BoltzTraP2 26.3.1"}, "notes": ["A carrier's mass is the harmonic mean over directions.", "The distance to the next band is the least at one k-point, among the states within 0.1 eV of the edge.", "Spin–orbit coupling on its heavy atoms can change the masses markedly.", "The moments are held in their order, which a real crystal may have lost at 300 K. Another order, even of nearly the same energy, can halve or double a heavy mass.", "Values are capped at 50 mₑ. A heavier mass is only rough, and the interpolation's noise can make it far too light.", "These masses can depend strongly on the U, and with the same U two codes differed by a quarter in one of our tests. Real carriers in such a crystal may hop as small polarons, which are left out.", "The remaining notes are on the crystal's structure and ground state.", "In our tests on oxides, the gap in r²SCAN with a U missed measured ones by 0.5 eV on average, and was about as often too wide as too narrow.", "r²SCAN+U can choose the wrong magnetic order, or give one to a crystal that really has none."], "caution": "Some of these results are doubtful; see the notes after them.", "structure": {"cell": {"a": 5.777, "b": 5.703, "c": 9.876, "beta": 125}, "sites": [["Ca", "2a", 0, 0, 0], ["Co", "2d", 0.5, 0, 0.5], ["Ac", "4e", 0.2569, 0.02, 0.7518], ["O", "4e", 0.204, 0.0086, 0.272], ["O", "4e", 0.2887, 0.7093, 0.0365], ["O", "4e", 0.3321, 0.2459, 0.037]], "relaxed_in": "r²SCAN+U (U = 2.3 eV on Co)", "starting_structure": "a calculated one from the Alexandria database"}, "values": {"electron_mass_mₑ": 13, "electron_masses_by_direction_mₑ": {"along b": 5.6, "at 8° from c": 31, "at 8° from the normal to the bc plane": "over 50"}, "electron_density_of_states_mass_mₑ": 11, "effective_density_of_conduction_states_at_300_K_per_cm3": 8.6e+20, "distance_to_the_next_conduction_band_of_its_spin_eV": 0.0, "hole_mass_mₑ": 6.0, "hole_masses_by_direction_mₑ": {"along b": 4.4, "at 25° from [101]": 5.2, "at 9° from [10−1]": 13}, "hole_density_of_states_mass_mₑ": 8.8, "effective_density_of_valence_states_at_300_K_per_cm3": 6.5e+20, "distance_to_the_next_valence_band_of_its_spin_eV": 0.0}, "ground_state": {"method": "r²SCAN+U", "program": "dft", "energy_above_hull_meV_per_atom": 18, "magnetic_order": "antiferromagnetic", "kind_of_order_is_decided_in_this_method": false}, "notes_on_the_results": {"notes": ["Electrons: 5.58 mₑ along b, 30.7 at 8° from c and 85 at 8° from the normal to the bc plane, with a harmonic mean of 13.4. Their density-of-states mass, with all bands and valleys, is 10.6 mₑ. At the edge's own wavevector, the next band of its spin lies 0.08 eV higher. Among the states within 0.1 eV of the edge, that vertical distance falls to zero.", "The magnetic cell is twice as large as the crystal's primitive cell. That folds the bands, so the next band can be the same one, brought from another wavevector.", "The remaining notes are on the crystal's structure and ground state.", "The magnetic order is undecided, since the lowest states are too close to rank with confidence."], "on_the_method": {"known_error": "We have no test on magnets or on bands as narrow as its electrons' and holes', whose masses depend strongly on the functional and the U, and whose real carriers often hop as small polarons."}}, "run_times": {"this_property": ["r²SCAN+U single point with band energies, 7 runs (40 atoms, 80 k-points, spin-polarised): from 4.5 min (bands at 35 k-points) to 14 min (bands at 160 k-points) on 16 vCPUs (Intel Xeon), summing to 64 min.", "BoltzTraP2, band interpolation and Boltzmann transport (40 atoms, 42 bands, 427 irreducible k-points): 11 s on 4 vCPUs (AMD EPYC).", "Together these used 17 vCPU-hours."]}}